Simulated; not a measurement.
{"formula": "BaZr(AsO4)2", "space_group": "P-3", "property": "orbital make-up of the electronic states", "method": {"name": "r²SCAN, with Löwdin's projections of the states", "program": "our DFT code", "known_error": "In our tests on 61 crystals, our DFT code and VASP agreed within 0.05 eV on a centre and 1 point on a share nine times in ten, but another choice of orbitals often changes a share by 10 to 60% of itself, and typically moves a centre by 0.1 eV, or by 0.3 for an early metal's d and 0.7 for a metal's p."}, "notes": ["Our DFT code projects the states on free atoms' orbitals, made orthogonal by Löwdin's method, and our own script averages over energy, so counts and shares are approximate.", "A shell's centre is the mean energy of the middle 80% of its filled states, over all its element's atoms, and its marks are the means around their 10% and 90% points. Its count includes its share of the bonds, so a formally empty shell has one too.", "What a shell has below the lowest energy that is counted, as in the 2s bands of N, O and F, is left out, so its count can be short.", "Energies are from the valence-band top, and states are counted down to −12 eV, or −17 for Ba 5p and As 4s. A shell may have gaps between its marks, so its centre is a mean and needn't be a level. Weight in a distant band can pull a mark far out, and the centre too.", "The shares of the highest filled and the lowest empty state are means over any states that are degenerate with them. Those within 0.3 eV can differ, since a flatter band nearby can outweigh that state.", "The rest of the states lies in shells that aren't named, such as most elements' outer s, or in no orbital, as between the atoms. Most metals' empty p shells aren't projected on, so their neighbours' counts and shares take in part of that weight.", "The empty d shell of Ba is projected on for the shares, and not for the counts.", "The d shell of Ba is wide enough to take in part of the neighbours' states, so its weight in the filled states can be too high.", "These states are calculated without spin–orbit coupling, which would split Ba 5p.", "The remaining notes are on the crystal's structure and ground state.", "The gap in r²SCAN is typically 20 to 30% too narrow, by our tests."], "structure": {"cell": {"a": 5.313, "c": 7.695}, "sites": [["Ba", "1a", 0, 0, 0], ["Zr", "1b", 0, 0, 0.5], ["As", "2d", "1/3", "2/3", 0.2557], ["O", "2d", "1/3", "2/3", 0.0407], ["O", "6g", 0.0805, 0.3361, 0.3307]], "relaxed_in": "r²SCAN", "starting_structure": "a calculated one from the Alexandria database"}, "values": {"filled_shells": {"Ba 5p": {"electrons_per_atom": 6.0, "centre_eV": -10.35, "lower_mark_eV": -10.5, "upper_mark_eV": -10.1}, "Zr 4d": {"electrons_per_atom": 1.7, "centre_eV": -3.58, "lower_mark_eV": -7.0, "upper_mark_eV": -1.6}, "As 4s": {"electrons_per_atom": 0.5, "centre_eV": -8.12, "lower_mark_eV": -8.4, "upper_mark_eV": -7.0}, "As 4p": {"electrons_per_atom": 1.2, "centre_eV": -4.47, "lower_mark_eV": -5.5, "upper_mark_eV": -2.3}, "O 2p": {"electrons_per_atom": 5.0, "centre_eV": -2.13, "lower_mark_eV": -5.5, "upper_mark_eV": -0.4}}, "shares_within_0.3_eV_of_the_valence_band_top_percent": {"O 2p": 95, "Ba 5d": 1, "As 4p": 1, "the rest": 2}, "shares_within_0.3_eV_of_the_conduction_band_bottom_percent": {"Zr 4d": 62, "O 2p": 14, "As 4s": 11, "As 4p": 3, "Ba 5d": 2, "the rest": 8}, "shares_of_the_highest_filled_state_percent": {"O 2p": 97, "As 4p": 1, "the rest": 2}, "shares_of_the_lowest_empty_state_percent": {"Zr 4d": 61, "As 4s": 13, "O 2p": 12, "Ba 5d": 4, "As 4p": 2, "the rest": 8}}, "ground_state": {"method": "r²SCAN", "program": "our DFT code", "energy_above_hull_meV_per_atom": 14, "magnetic_order": "none"}, "notes_on_the_results": {"notes": ["The highest energy at which Ba 5p holds most of the states is −10.26 eV, and the next band begins 1.75 eV above that.", "The remaining notes are on the crystal's structure and ground state.", "The crystal lies 14 meV per atom above another structure of this formula, one from the Materials Project in space group C2/m."]}, "run_times": {"this_property": ["Our DFT code, r²SCAN single point with density of states, 2 runs (12 atoms, 144 k-points, 1,152-point k-mesh for the density of states): 16 s each on 16 vCPUs (AMD EPYC).", "Of these, the runs added for the analysis of the shells (methods run: r²SCAN) used 4.3 vCPU-minutes.", "Of these, the runs added for the analysis of the band edges (methods run: r²SCAN) used 4.3 vCPU-minutes.", "A calculation may also rest on runs that weren't added for it."]}}